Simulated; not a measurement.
{"formula": "Au2In3Ga", "space_group": "P-4m2", "property": "Bader charges", "method": {"name": "r²SCAN, with Bader's analysis of the density", "program": "our DFT code", "known_error": "In our tests on over 100 crystals, our DFT code's and VASP's mean charges of an element differed by 0.01 e in the median, and by about 0.3 e at most, in perchlorates, where our DFT code's match a calculation with all the electrons."}, "notes": ["Sites are numbered by element in the order of the structure's list, and are given only where an element's atoms differ by 0.05 e or more.", "A Bader charge is not an oxidation state: in a salt it's usually smaller, and in an alloy it also counts how the atoms share the space.", "Our own script averages the atoms' charges, and gives any maximum of the density on a bond between two like atoms of a non-metal or metalloid to those atoms.", "Electrons between the atoms, as in an electride, count as an atom's unless the density has a maximum there.", "The values leave out spin–orbit coupling."], "structure": {"cell": {"a": 4.575, "c": 6.477}, "sites": [["Au", "2g", 0, 0.5, 0.2598], ["In", "1a", 0, 0, 0], ["In", "1b", 0.5, 0.5, 0], ["In", "1c", 0.5, 0.5, 0.5], ["Ga", "1d", 0, 0, 0.5]], "relaxed_in": "r²SCAN", "starting_structure": "a calculated one from the Open Quantum Materials Database"}, "values": {"mean_charges_e": {"Au": -1.1, "In": 0.6, "Ga": 0.41}, "charges_of_unlike_sites_e": {"In1": 0.58, "In2": 0.54, "In3": 0.67}, "mean_basin_volumes_Å3": {"Au": 26.1, "In": 21.5, "Ga": 18.8}}, "ground_state": {"method": "r²SCAN", "program": "our DFT code", "energy_above_hull_meV_per_atom": 23, "magnetic_order": "none"}, "run_times": {"this_property": ["Our DFT code, r²SCAN single point with Bader charges (6 atoms, 640 k-points): 32 s on 4 vCPUs (AMD EPYC)."]}}